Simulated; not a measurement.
{"formula": "Zr5In2Ge2", "space_group": "Cmce", "property": "Bader charges", "method": {"name": "r²SCAN, with Bader's analysis of the density", "program": "our DFT code", "known_error": "In our tests on over 100 crystals, our DFT code's and VASP's mean charges of an element differed by 0.01 e in the median, and by about 0.3 e at most, in perchlorates, where our DFT code's match a calculation with all the electrons."}, "notes": ["Sites are numbered by element in the order of the structure's list, and are given only where an element's atoms differ by 0.05 e or more.", "A Bader charge is not an oxidation state: in a salt it's usually smaller, and in an alloy it also counts how the atoms share the space.", "Our own script averages the atoms' charges, and gives any maximum of the density on a bond between two like atoms of a non-metal or metalloid to those atoms.", "Electrons between the atoms, as in an electride, count as an atom's unless the density has a maximum there."], "structure": {"cell": {"a": 14.421, "b": 7.339, "c": 7.292}, "sites": [["Zr", "4a", 0, 0, 0], ["Zr", "16g", 0.1234, 0.1762, 0.3254], ["In", "8d", 0.2163, 0, 0], ["Ge", "8f", 0, 0.1274, 0.6282]], "relaxed_in": "r²SCAN", "starting_structure": "a calculated one from the Alexandria database"}, "values": {"mean_charges_e": {"Zr": 1.21, "In": -1.31, "Ge": -1.71}, "charges_of_unlike_sites_e": {"Zr1": 0.99, "Zr2": 1.26}, "mean_basin_volumes_Å3": {"Zr": 17.0, "In": 30.6, "Ge": 23.4}}, "ground_state": {"method": "r²SCAN", "program": "our DFT code", "energy_above_hull_meV_per_atom": 86, "magnetic_order": "none"}, "run_times": {"this_property": ["Our DFT code, r²SCAN single point with Bader charges (18 atoms, 256 k-points): 58 s on 16 vCPUs (Intel Xeon)."]}}